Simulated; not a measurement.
{"formula": "Sc4Ru3Cu", "space_group": "P4/mmm", "property": "Bader charges", "method": {"name": "r²SCAN, with Bader's analysis of the density", "program": "our DFT code", "known_error": "In our tests on over 100 crystals, our DFT code's and VASP's mean charges of an element differed by 0.01 e in the median, and by about 0.3 e at most, in perchlorates, where our DFT code's match a calculation with all the electrons."}, "notes": ["Sites are numbered by element in the order of the structure's list, and are given only where an element's atoms differ by 0.05 e or more.", "A Bader charge is not an oxidation state: in a salt it's usually smaller, and in an alloy it also counts how the atoms share the space.", "Our own script averages the atoms' charges, and gives any maximum of the density on a bond between two like atoms of a non-metal or metalloid to those atoms.", "Electrons between the atoms, as in an electride, count as an atom's unless the density has a maximum there."], "structure": {"cell": {"a": 4.527, "c": 6.394}, "sites": [["Sc", "4i", 0, 0.5, 0.2445], ["Ru", "1a", 0, 0, 0], ["Ru", "1b", 0, 0, 0.5], ["Ru", "1c", 0.5, 0.5, 0], ["Cu", "1d", 0.5, 0.5, 0.5]], "relaxed_in": "r²SCAN", "starting_structure": "a calculated one from the Alexandria database"}, "values": {"mean_charges_e": {"Sc": 1.48, "Ru": -1.64, "Cu": -1.0}, "charges_of_unlike_sites_e": {"Ru1": -1.55, "Ru2": -1.7, "Ru3": -1.68}, "mean_basin_volumes_Å3": {"Sc": 10.3, "Ru": 23.6, "Cu": 18.9}}, "ground_state": {"method": "r²SCAN", "program": "our DFT code", "energy_above_hull_meV_per_atom": 0, "magnetic_order": "none"}, "run_times": {"this_property": ["Our DFT code, r²SCAN single point with Bader charges (8 atoms, 640 k-points): 23 s on 4 vCPUs (AMD EPYC)."]}}